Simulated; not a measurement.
{"formula": "Na2CdSnS4", "space_group": "I-4", "property": "the band gap in the modified Becke–Johnson potential, a semilocal stand-in for a hybrid", "method": {"name": "the mBJ potential, starting from the crystal as relaxed in r²SCAN+rVV10", "program": "VASP 6.6.1", "run_in": "mBJ", "in_general": "Tran and Blaha's potential (2009) is made for gaps. It is self-consistent on the ground state's structure and magnetic order, without spin–orbit coupling. In our tests against measured gaps, it erred by 0.2 eV without bias for 29 common s–p semiconductors, where r²SCAN was 0.55 too low. mBJ averaged 0.7 too low for wide-gap insulators, 0.4 for empty d shells and 1.3 for copper(I). Open d shells can be far off. VASP gives the potential and its levels, and our own scripts find the band edges.", "caveats": ["The authors of mBJ fitted its two parameters to the measured band gaps of 23 solids, and this crystal may have been among them."]}, "values": {"band_gap_in_mBJ_in_eV": 3.28, "excess_of_the_least_direct_gap_over_the_band_gap_in_mBJ_in_eV": 0}, "structure": {"cell": {"a": 6.538, "c": 9.685}, "sites": [["Na", "2a", 0, 0, 0], ["Na", "2c", 0, 0.5, 0.25], ["Cd", "2b", 0, 0, 0.5], ["Sn", "2d", 0, 0.5, 0.75], ["S", "8g", 0.2122, 0.2657, 0.6243]], "relaxed_in": "r²SCAN+rVV10", "starting_structure": "a calculated one from the Materials Project"}, "notes_on_the_results": {"notes": ["Band gap in mBJ, by VASP, on the structure that r²SCAN+rVV10 gave: 3.28 eV, direct, at Γ.", "The potential's strength c, which follows from the cell's mean of |∇ρ|/ρ, is 1.31. Becke and Johnson's own potential has c = 1.", "Band gap in r²SCAN+rVV10 itself, by our DFT code in the ground state: 2.37 eV, direct, at Γ."]}, "run_times": {"this_calculation": ["VASP, mBJ ground state and band-edge search (8 atoms, 48 k-points): 1.8 min on 16 vCPUs (AMD EPYC)."]}}